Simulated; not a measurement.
{"formula": "SrAg2GaSn", "space_group": "Imm2", "property": "plasma frequency and Fermi velocity", "method": {"name": "r²SCAN", "program": "The DFT code and BoltzTraP2 26.3.1", "known_error": "In our tests on 28 metals, its plasma frequencies missed the measured ones by 13% in the median and were mostly too high, most of all in the magnets Fe and FeSn, at 1.7 and 2.6 times the measured."}, "notes": ["BoltzTraP2 interpolated the bands from 306 irreducible k-points. The sums over the Fermi surface are at 300 K, without spin–orbit coupling. The plasma frequency is Drude's, unscreened. All electrons are taken to have one mean free path λ, which isn't calculated. Correlations that make electrons heavier are left out."], "values": {"plasma_frequency_eV": 4.61, "rms_fermi_velocity_1e5_m_per_s": 6.2, "resistivity_times_mean_free_path_1e-16_ohm_m2": 16.6, "lowest_plasma_frequency_eV": 4.06, "highest_plasma_frequency_eV": 4.87, "resistivity_times_mean_free_path_along_best_axis_1e-16_ohm_m2": 16.2, "resistivity_times_mean_free_path_along_worst_axis_1e-16_ohm_m2": 17.4}, "structure": {"cell": {"a": 4.403, "b": 4.593, "c": 11.635}, "sites": [["Sr", "2a", 0, 0, 0], ["Ag", "2a", 0, 0, 0.3901], ["Ag", "2b", 0, 0.5, 0.73], ["Ga", "2a", 0, 0, 0.61], ["Sn", "2b", 0, 0.5, 0.252]], "relaxed_in": "r²SCAN", "starting_structure": "a calculated one from the Alexandria database"}, "ground_state": {"method": "r²SCAN", "program": "dft", "energy_above_hull_meV_per_atom": 38, "magnetic_order": "none"}, "notes_on_the_results": {"notes": ["The plasma frequency is 4.87 eV along b, 4.85 along c and 4.06 along a, with a root mean square of 4.61. On their own k-mesh, these sums have 0.50 states per eV and atom at the Fermi level.", "The resistivity times λ is 16.2 × 10⁻¹⁶ Ω m² along c, 16.4 along b and 17.4 along a, with a harmonic mean of 16.6."]}, "run_times": {"this_property": ["r²SCAN single point with band energies, 3 runs (5 atoms, 432 k-points): from 20 s (bands at 132 k-points) to 58 s (bands at 320 k-points) on 4 vCPUs, summing to 1.9 min.", "BoltzTraP2, band interpolation and Boltzmann transport, 2 runs (5 atoms, 3 bands): 6 s (132 irreducible k-points) and 6 s (306 irreducible k-points) on 4 vCPUs (AMD EPYC).", "Together these used 8.5 vCPU-minutes."]}}